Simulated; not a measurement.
{"formula": "SrCa2Te3", "space_group": "Immm", "property": "point defect", "of": {"defect": "Li on Sr's site"}, "method": {"name": "HSE06 supercell at one k-point, with the atoms held where r²SCAN+rVV10 left them after a search in PBEsol, and corrected for its size", "program": "VASP 6.6.1, with our DFT code for the band gap and the permittivities, and pydefect 0.10.1 for the correction", "known_error": "Only two deep acceptors' levels were checked, which were 0.06 and 0.13 eV deeper than measured; it binds localised holes less deeply than our study in r²SCAN, by up to 2 eV in the widest gaps."}, "notes": ["Charges from +1 to −1 were calculated, in a supercell of 48 atoms whose images lie 11.2 Å apart. There, at one mean-value k-point, away from Γ, VASP relaxed ten defect structures with PBEsol, and then, with r²SCAN+rVV10, the best at each charge that the defect held. A relaxation stops, often at its first step in the second functional, once it is predicted to gain under 4 meV more in the first or 8 meV in the second, and that gain is counted. One that runs out of steps may have up to 50 meV left. The size correction (after Kumagai and Oba) uses a static permittivity of 11.0 to 11.6 by axis.", "Only the nearest neighbours are listed, so longer bonds may be left out.", "A shallow level's depth isn't the hybrid's own, since the model takes its mass and permittivity from the study in r²SCAN.", "The remaining notes are on the crystal's structure and ground state.", "The gap in r²SCAN+rVV10 is typically 20 to 30% too narrow, by our tests.", "With spin–orbit coupling a gap in r²SCAN+rVV10 is usually too narrow, so it needn't be nearer the real one than the gap without."], "structure": {"cell": {"a": 4.561, "b": 6.472, "c": 13.688}, "sites": [["Sr", "2a", 0, 0, 0], ["Ca", "4i", 0, 0, 0.3345], ["Te", "2d", 0.5, 0, 0.5], ["Te", "4j", 0.5, 0, 0.1738]], "relaxed_in": "r²SCAN+rVV10", "starting_structure": "a calculated one from the Alexandria database"}, "values": {"host_band_gap_eV": 2.33, "stable_charges": [0, -1], "further_charges_may_be_stable": true, "transition_levels": [{"charges": "0/-1", "above_valence_band_eV": 0.05, "below_conduction_band_eV": 2.28, "kind": "shallow acceptor"}]}, "ground_state": {"method": "r²SCAN+rVV10", "program": "our DFT code", "energy_above_hull_meV_per_atom": 11, "magnetic_order": "none"}, "notes_on_the_results": {"notes": ["VASP then ran HSE06 on four of the defect's structures and on the perfect cell, with the atoms held. Those are the states that were stable in r²SCAN or might become so, and the hybrid hasn't tested any other charge. The valence-band top is the perfect cell's highest level, moved by r²SCAN's step from its k-point to the true top, and the gap of 2.3 eV is HSE06's by our DFT code. These values leave out spin–orbit coupling, which narrows the ground state's gap by 0.27 eV.", "As the Fermi level rises through the gap, the defect's charge goes from 0 to −1. (0/−1) is shallow: no deeper state of its hole was found, and a hydrogen-like model with a calculated band mass of 0.48 free-electron masses binds it by roughly 0.052 eV. No positive state was found to be stable in the gap (but no starting structure put a second hole into the first one's distortion).", "Counting from the valence-band top, the study from r²SCAN+rVV10's energies, in the same gap, has (0/−1) at 0.13 eV. That study's energy at a charge of 0 isn't plain r²SCAN's, whose self-interaction tends to spread a carrier. The trapped hole's energy is taken from its orbital, as calculated in the same structure without that carrier.", "At a charge of −1, it has 6 Te at 3.13 to 3.27 Å, where Sr had 6 Te at 3.24 to 3.30 Å."]}, "run_times": {"this_property": ["Our DFT code, r²SCAN single point, 2 runs (6 atoms): 6 s (48 k-points) and 11 s (192 k-points) on 4 vCPUs (AMD EPYC).", "Our DFT code, r²SCAN single point with band energies, 3 runs (6 atoms, 48 k-points): from 11 s (bands at 18 k-points) to 15 s (bands at 38 k-points) on 4 vCPUs (AMD EPYC), summing to 39 s.", "Our DFT code, HSE06 single point with band energies (6 atoms, 48 k-points, bands at 2 k-points): 47 s on 16 vCPUs (Intel Xeon).", "Our DFT code, r²SCAN single point with band energies (6 atoms, 135 k-points, bands at 4 k-points): 7 s on 4 vCPUs (Intel Xeon).", "Our DFT code, r²SCAN DFPT Γ-point phonons, permittivity and Born charges with their ground state (6 atoms, 72 k-points, further k-points of its own for the field's response): 32 s on 16 vCPUs (Intel Xeon).", "pydefect, finite-size charge corrections, 18 runs: 1 to 4 s each on 4 vCPUs (AMD EPYC), summing to 43 s.", "Its runs, timed or not, include those on the perfect crystal, and the semilocal search for the defect's structures."]}}